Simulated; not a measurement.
{"formula": "Li2(OH)I", "space_group": "Pnma", "property": "point defect", "of": {"defect": "interstitial O"}, "method": {"name": "r²SCAN supercell at one k-point, searched from several starting structures in PBEsol, corrected for its size, and set against HSE06's band edges", "program": "VASP 6.6.1, with our DFT code for the band edges and the permittivity, and pydefect 0.10.1 for the correction"}, "notes": ["Charges from +2 to −2 were calculated, in a supercell of 80 atoms whose images lie 12.3 Å apart. There, at one mean-value k-point, away from Γ, VASP relaxed 16 defect structures with PBEsol, and then, with r²SCAN, the best at each charge that the defect held. A relaxation stops, often at its first step in the second functional, once it is predicted to gain under 4 meV more in the first or 8 meV in the second, and that gain is counted. One that runs out of steps may have up to 50 meV left. The size correction (after Kumagai and Oba) uses a static permittivity of 4.3 to 5.0 by axis.", "The band edges are HSE06's, by our DFT code, 5.4 eV apart. Aligned by the mean electrostatic potential, HSE06's valence-band top lies 0.39 eV below r²SCAN's, and its conduction-band bottom 0.08 eV above r²SCAN's, whose gap is 4.97 eV with the supercell's settings. These values leave out spin–orbit coupling, which narrows the ground state's gap by 0.24 eV. Unless it is said below, a deep level stays put while those edges move, so its depth changes by that edge's shift.", "The remaining notes are on the crystal's structure and ground state.", "The gap in r²SCAN is typically 20 to 30% too narrow, by our tests.", "With spin–orbit coupling a gap in r²SCAN is usually too narrow, so it needn't be nearer the real one than the gap without."], "caution": "Some of these results are doubtful; see the notes after them.", "structure": {"cell": {"a": 10.335, "b": 5.556, "c": 6.664}, "sites": [["Li", "8d", 0.1095, 0.0004, 0.061], ["O", "4c", 0.4804, 0.25, 0.4177], ["H", "4c", 0.4499, 0.25, 0.2804], ["I", "4c", 0.3258, 0.25, 0.9154]], "relaxed_in": "r²SCAN", "starting_structure": "a calculated one from the Materials Project"}, "values": {"stable_charges": null, "transition_levels": null, "formation_energy_with_fermi_level_at_valence_band_top_eV": null, "formation_energy_with_fermi_level_in_mid_gap_eV": null}, "ground_state": {"method": "r²SCAN", "program": "our DFT code", "energy_above_hull_meV_per_atom": 0, "magnetic_order": "none"}, "notes_on_the_results": {"notes": ["The defect's levels aren't settled, since at a charge of +2 the whole cell rearranged. Started from the same rearrangement, the perfect supercell gains nothing that matters in PBEsol, so the rearrangement is the defect's own, and reaches too far for this cell.", "The study goes on without counting those runs of the defect, so none of the numbers below is settled. As the Fermi level rises through the gap, the defect's charge goes from +1 to 0, then −1, then −2. (+1/0) lies 0.62 eV above the valence-band top and 4.83 eV below the conduction-band bottom. (0/−1) lies 2.66 eV above the valence-band top and 2.79 eV below the conduction-band bottom. (−1/−2) lies 3.86 eV above the valence-band top and 1.59 eV below the conduction-band bottom.", "At a charge of −2, it has 4 Li at 1.82 to 1.85 Å, and one I atom has moved 3.0 Å away from it. At a charge of −1, with one unpaired electron and 68% of the atoms' spin on one O, it has 4 Li at 1.90 to 1.99 Å, and 2 Li atoms have moved 1.2 to 1.3 Å towards it. At a charge of 0, it has 2 Li at 1.84 to 1.87 Å and 1 I at 1.90 Å, and one I atom has moved 0.9 Å away from it. At a charge of +1, with one unpaired electron and 93% of the atoms' spin on two I and one O, it has 1 I at 1.90 Å and 2 Li at 2.00 Å, and one I atom has moved 1.3 Å away from it.", "Formation energy, not settled: 2.74 eV with the Fermi level in mid-gap (2.19 eV at the valence-band top and −1.57 eV at the conduction-band bottom), under the conditions of growth that favour the defect most, with a chemical potential, counted from the element at 0 K, of −2.42 eV for O, in equilibrium with I₂ gas at 1000 K and 1 bar, solid Li₄(OH)₃I (structure by analogy) and solid Li₂O from the Materials Project. Under the conditions that favour it least, it costs 0.30 eV more. Where the energy is below zero, the defect would form until it had moved the Fermi level.", "At a charge of 0 the defect can capture an electron from the conduction-band bottom, which frees 2.79 eV. Its luminescence isn't settled, since its levels aren't, so these numbers are only for information. The atoms then rearrange, by 24.8 amu^½ Å in mass-weighted distance, and give 2.74 eV to phonons, so the emission peaks at 0.05 eV. Of that relaxation, 0.29 eV is the correction for the cell's size, mostly for the ions' polarisation beyond it. The motion and its forces are only those within the cell. An atom moves by 1.5 Å or more, so that distance is too long if a like site lies nearer. By the forces that set off that motion, the phonons' mean energy is 39 meV, and so the Huang–Rhys factor is 71. That makes the band 0.77 eV wide at half its height in the cold, and 0.96 eV at 300 K. The two states' parabolas cross 0.00 eV up, which is the classical barrier to capture without light. Any error in HSE06's gap passes into these energies.", "At a charge of +2 at least one starting structure didn't settle, or rearranged the whole cell, and is left out.", "These further numbers aren't settled. Another state at a charge of +2 isn't counted, since the whole cell rearranged. If it is counted, then by r²SCAN's own states, at +2, +1, 0, −1 and −2, the uncounted state at a charge of +2 misses being stable by 0.50 eV.", "Each charge's spin was chosen at a k-point that splits degenerate levels, and in PBEsol unless another came close there, so a higher one may be the true one. Only its likeliest places were calculated, so a lower one may have been missed. At a charge of −2 it has pushed one I so far that it may have taken that atom's site, and left that atom as the interstitial. The two may then cost less apart. Only the nearest neighbours are listed, so longer bonds may be left out.", "The remaining notes are on the crystal's structure and ground state.", "The competing phase LiI in space group P6_3mc has its ions in tetrahedra, and isn't the usual form, which is rock salt."], "on_the_method": {"known_error": "This sort of defect wasn't checked systematically, but donors' levels deeper than 0.1 eV were 0.4 eV from measured ones on average, and anion vacancies' 0.6 eV; formation energies were 0.5 eV off for Schottky and Frenkel pairs, nearly all in halides, and a like calculation of neutral oxygen vacancies was 0.8 eV off."}}, "run_times": {"this_property": ["Our DFT code, r²SCAN single point (20 atoms, 24 k-points): 11 s on 4 vCPUs (AMD EPYC).", "Our DFT code, HSE06 single point with band energies (20 atoms, 18 k-points, bands at 2 k-points): 52 s on 16 vCPUs (AMD EPYC).", "Our DFT code, r²SCAN single point with band energies (20 atoms, 64 k-points, bands at 4 k-points): 17 s on 4 vCPUs (AMD EPYC).", "Our DFT code, r²SCAN DFPT Γ-point phonons, permittivity and Born charges with their ground state (20 atoms, 24 k-points, further k-points of its own for the field's response): 28 s on 16 vCPUs (AMD EPYC).", "pydefect, finite-size charge corrections, 18 runs: 2 to 4 s each on 4 vCPUs (Intel Xeon), summing to 48 s.", "Its runs, timed or not, include those on the perfect crystal, and any on an element, but not those behind its hull of competing phases."]}}